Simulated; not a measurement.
{"series": "Responses to fields and strains: Fluorite oxides with 4 Ti on cation sites, in a cell of 32 formula units, as a (001) film at 0% strain", "what_changes": "the host", "about": "These values are gathered from the members' own records, and the series may have further members that aren't given here. A pair of members is compared in the methods that have both. The methods disagree on it if two put it in opposite orders, each by more than any stated margin, and it's otherwise too close to tell if one is within that margin. Signs are counted likewise. A percentage is null where the mean size is within the margin. Agreement between methods doesn't show that they're right.", "quantities": [{"quantity": "the polar phase's static permittivity normal to the film", "methods_and_checks": ["DFT, for one domain at 0 K, from structures that the learned potential PET-MAD proposed. Each functional has its own relaxations. Against measurements, the static permittivity of stress-free cells in r²SCAN+rVV10 had errors of −31 to +145% (8 values) in HfO2 and its alloys and −11 to +27% (6 values) in ZrO2 and its alloys."], "members": [{"member": "Hf0.5Zr0.5O2", "r²SCAN+rVV10": 30.4, "r²SCAN": 32.3, "PBEsol": 30.9, "LDA": 26.9}, {"member": "HfO2", "r²SCAN+rVV10": 26.6, "r²SCAN": 29.2, "PBEsol": 27.5, "LDA": 24.1}, {"member": "ZrO2", "r²SCAN+rVV10": 36.3, "r²SCAN": 37.7, "PBEsol": 35.9, "LDA": 30.2}], "agreement": {"margin": 0.3, "all methods": {"on_each_member's_sign": {"agree": 3, "disagree": 0}, "on_each_pair's_order": {"agree": 3, "disagree": 0}}, "r²SCAN against r²SCAN+rVV10": {"on_each_member's_sign": {"agree": 3, "disagree": 0}, "on_each_pair's_order": {"agree": 3, "disagree": 0}, "mean_difference": 1.97, "mean_absolute_difference_as_percent_of_the_mean_size": 6.3, "mean_absolute_difference_in_changes_between_members_as_percent_of_their_mean_size": 12.4}, "PBEsol against r²SCAN+rVV10": {"on_each_member's_sign": {"agree": 3, "disagree": 0}, "on_each_pair's_order": {"agree": 3, "disagree": 0}, "mean_difference": 0.333, "mean_absolute_difference_as_percent_of_the_mean_size": 1.9, "mean_absolute_difference_in_changes_between_members_as_percent_of_their_mean_size": 13.4}, "LDA against r²SCAN+rVV10": {"on_each_member's_sign": {"agree": 3, "disagree": 0}, "on_each_pair's_order": {"agree": 3, "disagree": 0}, "mean_difference": -4.03, "mean_absolute_difference_as_percent_of_the_mean_size": 13.0, "mean_absolute_difference_in_changes_between_members_as_percent_of_their_mean_size": 37.1}}}, {"quantity": "the polar phase's e33, in C/m²", "methods_and_checks": ["DFT, for one domain at 0 K, from structures that the learned potential PET-MAD proposed. Each functional has its own relaxations. Signs are for an axis along the polarisation, as counted from the fluorite structure. This quantity wasn't checked against measurements in HfO2 or ZrO2."], "members": [{"member": "Hf0.5Zr0.5O2", "r²SCAN+rVV10": -2.24, "r²SCAN": -2.18, "PBEsol": -2.07, "LDA": -1.88}, {"member": "HfO2", "r²SCAN+rVV10": -1.89, "r²SCAN": -2.12, "PBEsol": -1.81, "LDA": -1.6}, {"member": "ZrO2", "r²SCAN+rVV10": -2.87, "r²SCAN": -2.3, "PBEsol": -2.56, "LDA": -2.22}], "agreement": {"margin": 0.015, "all methods": {"on_each_member's_sign": {"agree": 3, "disagree": 0}, "on_each_pair's_order": {"agree": 3, "disagree": 0}}, "r²SCAN against r²SCAN+rVV10": {"on_each_member's_sign": {"agree": 3, "disagree": 0}, "on_each_pair's_order": {"agree": 3, "disagree": 0}, "mean_difference": 0.133, "mean_absolute_difference_as_percent_of_the_mean_size": 12.3, "mean_absolute_difference_in_changes_between_members_as_percent_of_their_mean_size": 81.6}, "PBEsol against r²SCAN+rVV10": {"on_each_member's_sign": {"agree": 3, "disagree": 0}, "on_each_pair's_order": {"agree": 3, "disagree": 0}, "mean_difference": 0.187, "mean_absolute_difference_as_percent_of_the_mean_size": 8.0, "mean_absolute_difference_in_changes_between_members_as_percent_of_their_mean_size": 23.5}, "LDA against r²SCAN+rVV10": {"on_each_member's_sign": {"agree": 3, "disagree": 0}, "on_each_pair's_order": {"agree": 3, "disagree": 0}, "mean_difference": 0.433, "mean_absolute_difference_as_percent_of_the_mean_size": 18.6, "mean_absolute_difference_in_changes_between_members_as_percent_of_their_mean_size": 36.7}}}, {"quantity": "the polar phase's d33 with its plane clamped, in pm/V", "methods_and_checks": ["DFT, for one domain at 0 K, from structures that the learned potential PET-MAD proposed. Each functional has its own relaxations. Signs are for an axis along the polarisation, as counted from the fluorite structure. This quantity wasn't checked against measurements in HfO2 or ZrO2."], "members": [{"member": "Hf0.5Zr0.5O2", "r²SCAN+rVV10": -6.26, "r²SCAN": -6.02, "PBEsol": -6.03, "LDA": -5.03}, {"member": "HfO2", "r²SCAN+rVV10": -5.01, "r²SCAN": -5.8, "PBEsol": -5.03, "LDA": -4.07}, {"member": "ZrO2", "r²SCAN+rVV10": -8.81, "r²SCAN": -6.45, "PBEsol": -8.09, "LDA": -6.28}], "agreement": {"margin": 0.05, "all methods": {"on_each_member's_sign": {"agree": 3, "disagree": 0}, "on_each_pair's_order": {"agree": 3, "disagree": 0}}, "r²SCAN against r²SCAN+rVV10": {"on_each_member's_sign": {"agree": 3, "disagree": 0}, "on_each_pair's_order": {"agree": 3, "disagree": 0}, "mean_difference": 0.603, "mean_absolute_difference_as_percent_of_the_mean_size": 16.9, "mean_absolute_difference_in_changes_between_members_as_percent_of_their_mean_size": 82.9}, "PBEsol against r²SCAN+rVV10": {"on_each_member's_sign": {"agree": 3, "disagree": 0}, "on_each_pair's_order": {"agree": 3, "disagree": 0}, "mean_difference": 0.31, "mean_absolute_difference_as_percent_of_the_mean_size": 4.8, "mean_absolute_difference_in_changes_between_members_as_percent_of_their_mean_size": 19.5}, "LDA against r²SCAN+rVV10": {"on_each_member's_sign": {"agree": 3, "disagree": 0}, "on_each_pair's_order": {"agree": 3, "disagree": 0}, "mean_difference": 1.57, "mean_absolute_difference_as_percent_of_the_mean_size": 23.4, "mean_absolute_difference_in_changes_between_members_as_percent_of_their_mean_size": 41.8}}}, {"quantity": "the tetragonal phase's static permittivity normal to the film, with its fourfold axis in the film's plane", "methods_and_checks": ["DFT, for one domain at 0 K, from structures that the learned potential PET-MAD proposed. Each functional has its own relaxations. Against measurements, the static permittivity of stress-free cells in r²SCAN+rVV10 had errors of −31 to +145% (8 values) in HfO2 and its alloys and −11 to +27% (6 values) in ZrO2 and its alloys."], "members": [{"member": "Hf0.5Zr0.5O2", "note": "In every method the tetragonal cell has distorted with the cell's own period, and only 46 to 54% of the Hf and Zr that could have eight bonds keep them. That can halve its permittivity.", "r²SCAN+rVV10": 51.1, "r²SCAN": 50.9, "PBEsol": 50.5, "LDA": 52.9}, {"member": "HfO2", "note": "In every method the tetragonal cell has distorted with the cell's own period, and only 46 to 50% of the Hf and Zr that could have eight bonds keep them. That can halve its permittivity.", "r²SCAN+rVV10": 51.8, "r²SCAN": 47.5, "PBEsol": 48.4, "LDA": 44.7}, {"member": "ZrO2", "note": "In r²SCAN+rVV10, r²SCAN and PBEsol the tetragonal cell has distorted with the cell's own period, and only 54 to 79% of the Hf and Zr that could have eight bonds keep them. That can halve its permittivity. The tetragonal phase's ions don't respond linearly to fields of ±1 MV/cm in r²SCAN+rVV10, so its linear values may hold only for much smaller ones.", "r²SCAN+rVV10": 65.8, "r²SCAN": 58.4, "PBEsol": 55.3, "LDA": 70.1}], "agreement": {"margin": 0.6, "all methods": {"on_each_member's_sign": {"agree": 3, "disagree": 0}, "on_each_pair's_order": {"agree": 2, "disagree": 1}}, "r²SCAN against r²SCAN+rVV10": {"on_each_member's_sign": {"agree": 3, "disagree": 0}, "on_each_pair's_order": {"agree": 2, "disagree": 1}, "mean_difference": -3.97, "mean_absolute_difference_as_percent_of_the_mean_size": 7.1, "mean_absolute_difference_in_changes_between_members_as_percent_of_their_mean_size": 49.0}, "PBEsol against r²SCAN+rVV10": {"on_each_member's_sign": {"agree": 3, "disagree": 0}, "on_each_pair's_order": {"agree": 2, "disagree": 1}, "mean_difference": -4.83, "mean_absolute_difference_as_percent_of_the_mean_size": 8.6, "mean_absolute_difference_in_changes_between_members_as_percent_of_their_mean_size": 67.3}, "LDA against r²SCAN+rVV10": {"on_each_member's_sign": {"agree": 3, "disagree": 0}, "on_each_pair's_order": {"agree": 2, "disagree": 1}, "mean_difference": -0.333, "mean_absolute_difference_as_percent_of_the_mean_size": 7.8, "mean_absolute_difference_in_changes_between_members_as_percent_of_their_mean_size": 77.6}}}, {"quantity": "the monoclinic phase's static permittivity normal to the film, with its long axis (when stress-free) along the film's normal and its twofold axis in the film's plane", "methods_and_checks": ["DFT, for one domain at 0 K, from structures that the learned potential PET-MAD proposed. Each functional has its own relaxations. Against measurements, the static permittivity of stress-free cells in r²SCAN+rVV10 had errors of −31 to +145% (8 values) in HfO2 and its alloys and −11 to +27% (6 values) in ZrO2 and its alloys."], "members": [{"member": "Hf0.5Zr0.5O2", "r²SCAN+rVV10": 16.9, "r²SCAN": 17.3, "PBEsol": 17.4, "LDA": 16.4}, {"member": "HfO2", "r²SCAN+rVV10": 16.0, "r²SCAN": 16.4, "PBEsol": 16.6, "LDA": 15.7}, {"member": "ZrO2", "r²SCAN+rVV10": 17.9, "r²SCAN": 18.3, "PBEsol": 18.3, "LDA": 17.2}], "agreement": {"margin": 0.2, "all methods": {"on_each_member's_sign": {"agree": 3, "disagree": 0}, "on_each_pair's_order": {"agree": 3, "disagree": 0}}, "r²SCAN against r²SCAN+rVV10": {"on_each_member's_sign": {"agree": 3, "disagree": 0}, "on_each_pair's_order": {"agree": 3, "disagree": 0}, "mean_difference": 0.4, "mean_absolute_difference_as_percent_of_the_mean_size": 2.4, "mean_absolute_difference_in_changes_between_members_as_percent_of_their_mean_size": 0.0}, "PBEsol against r²SCAN+rVV10": {"on_each_member's_sign": {"agree": 3, "disagree": 0}, "on_each_pair's_order": {"agree": 3, "disagree": 0}, "mean_difference": 0.5, "mean_absolute_difference_as_percent_of_the_mean_size": 3.0, "mean_absolute_difference_in_changes_between_members_as_percent_of_their_mean_size": 10.5}, "LDA against r²SCAN+rVV10": {"on_each_member's_sign": {"agree": 3, "disagree": 0}, "on_each_pair's_order": {"agree": 3, "disagree": 0}, "mean_difference": -0.5, "mean_absolute_difference_as_percent_of_the_mean_size": 3.0, "mean_absolute_difference_in_changes_between_members_as_percent_of_their_mean_size": 21.1}}}]}